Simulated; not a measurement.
{"formula": "Li3BS3", "space_group": "Pnma", "property": "point defect", "of": {"defect": "P on S's site", "site": ["S", "4c", 0.2976, 0.25, 0.1584]}, "method": {"name": "r²SCAN supercell at one k-point, searched from several starting structures in PBEsol, corrected for its size, and set against HSE06's band edges", "program": "VASP 6.6.1, with our DFT code for the band edges and the permittivity, and pydefect 0.10.1 for the correction", "known_error": "Twenty-four acceptors' levels were 0.26 eV from measured ones on average, and mostly too deep; formation energies were 0.5 eV off for Schottky and Frenkel pairs, nearly all in halides, and a like calculation of neutral oxygen vacancies was 0.8 eV off."}, "notes": ["The remaining notes are on the crystal's structure and ground state.", "The gap in r²SCAN is typically 20 to 30% too narrow, by our tests."], "caution": "Some of these results are doubtful; see the notes after them.", "values": {"host_band_gap_eV": 4.13, "stable_charges": [2, 1, 0, -1], "transition_levels": [{"charges": "+2/+1", "above_valence_band_eV": 0.44, "below_conduction_band_eV": 3.7}, {"charges": "+1/0", "above_valence_band_eV": 1.28, "below_conduction_band_eV": 2.85}, {"charges": "0/-1", "above_valence_band_eV": 2.13, "below_conduction_band_eV": 2.01}], "formation_energy_with_fermi_level_at_valence_band_top_eV": {"+3": 0.96, "+2": 0.89, "+1": 1.32, "0": 2.61, "-1": 4.73}, "formation_energy_with_fermi_level_in_mid_gap_eV": 2.61, "growth_for_these_energies": {"favours_the_defect": "most", "chemical_potentials_from_elements_at_0_K_eV": {"P": -0.42, "S": -0.6}, "in_equilibrium_with": ["solid Li₂S from the Materials Project", "solid BP from the Materials Project", "solid Li₄P₂S₆"]}, "unpaired_electrons": {"+2": 1, "+1": 0, "0": 1, "-1": 0}, "capture_of_a_carrier": {"charge_before": -1, "captures": "hole", "zero_phonon_line_eV": 2.13, "relaxation_energy_eV": 0.77, "mean_phonon_energy_meV": 43, "huang_rhys_factor": 17.9, "classical_barrier_to_nonradiative_capture_eV": 0.6, "emission_peak_if_radiative_eV": 1.36, "emission_width_at_300_K_eV": 0.52}}, "structure": {"cell": {"a": 8.117, "b": 10.099, "c": 6.164}, "sites": [["Li", "4c", 0.0045, 0.25, 0.0479], ["Li", "8d", 0.17, 0.5095, 0.6039], ["B", "4c", 0.3809, 0.25, 0.8824], ["S", "4c", 0.2976, 0.25, 0.1584], ["S", "8d", 0.078, 0.5939, 0.2417]], "relaxed_in": "r²SCAN", "starting_structure": "a measured one from the Crystallography Open Database"}, "ground_state": {"method": "r²SCAN", "program": "our DFT code", "energy_above_hull_meV_per_atom": 0, "magnetic_order": "none"}, "notes_on_the_results": {"notes": ["Charges from +3 to −1 were calculated, in a supercell of 56 atoms whose images lie 10.2 Å apart. There, at one mean-value k-point, away from Γ, VASP relaxed 17 defect structures with PBEsol, and then, with r²SCAN, the best at each charge that the defect held. A relaxation stops, often at its first step in the second functional, once it is predicted to gain under 4 meV more in the first or 8 meV in the second, and that gain is counted. One that runs out of steps may have up to 50 meV left. The size correction (after Kumagai and Oba) uses a static permittivity of 5.4 to 7.3 by axis. Of two sites it is on the one that is lowest at a charge of −1, by 0.09 eV in PBEsol. Its other charges were started only there, and on another site its levels may differ.", "Aligned by the mean electrostatic potential, HSE06's valence-band top lies 0.46 eV below r²SCAN's, and its conduction-band bottom 0.18 eV above r²SCAN's, whose gap is 3.49 eV with the supercell's settings. Unless it is said below, a deep level stays put while those edges move, so its depth changes by that edge's shift.", "At a charge of −1, it has 1 B at 1.87 Å and 4 Li at 2.43 to 2.46 Å, where S had 1 B at 1.83 Å and 4 Li at 2.47 Å, and lies 0.3 Å off the site. At a charge of 0, with one unpaired electron and 66% of the atoms' spin on one P, it has 1 B at 1.86 Å and 2 Li at 2.51 Å, where S had 1 B at 1.83 Å and 4 Li at 2.47 Å (of which 2 Li are now 2.75 Å away). At a charge of +1, it has 1 B at 1.82 Å and 2 Li at 2.57 to 2.62 Å, where S had 1 B at 1.83 Å and 4 Li at 2.47 Å (of which 2 Li are now 2.67 to 3.56 Å away), and lies 0.4 Å off the site, and 2 Li atoms have moved 0.8 to 0.9 Å away from the defect's site. At a charge of +2, with one unpaired electron and 64% of the atoms' spin on one P, it has 1 B at 1.92 Å, 1 S at 2.14 Å and 1 Li at 2.46 Å, where S had 1 B at 1.83 Å and 4 Li at 2.47 Å (of which 3 Li are now 3.13 to 4.37 Å away), and lies 1.7 Å off the site, and one Li atom has moved 1.5 Å off its site.", "At a charge of +3 it or the atoms near it can rearrange, but the best such structure that was found misses being stable by 0.07 eV where it comes nearest: it has 1 B at 1.91 Å, 2 S at 2.20 Å and 1 Li at 2.51 Å, where S had 1 B at 1.83 Å and 4 Li at 2.47 Å (of which 3 Li are now 3.07 to 4.64 Å away), and lies 1.6 Å off the site, and one S atom has moved 1.5 Å towards the defect's site.", "At a charge of −1 the defect can capture a hole from the valence-band top, which frees 2.13 eV. The atoms then move, by 3.0 amu^½ Å in mass-weighted distance, and give 0.77 eV to phonons, so the emission peaks at 1.36 eV. Of that relaxation, 0.24 eV is the correction for the cell's size, mostly for the ions' polarisation beyond it. The motion and its forces are only those within the cell. By the forces that set off that motion, the phonons' mean energy is 43 meV, and so the Huang–Rhys factor is 18. That makes the band 0.43 eV wide at half its height in the cold, and 0.52 eV at 300 K. The two states' parabolas cross 0.60 eV up, which is the classical barrier to capture without light. Any error in HSE06's gap passes into these energies. Stiff modes rule the phonons' mean energy, so the Huang–Rhys factor is a lower bound. The hole is taken from its band's edge, though by this method it first traps itself in this crystal, by 0.45 eV, which would lower the zero-phonon line by as much. In our tests in GaN, this method's emission peaks were 0.15 to 0.9 eV too low.", "The size correction reaches 2.4 eV, so the energy at a charge of +3 is less sure. The level (+2/+1) lies inside r²SCAN's own valence band, and would leave the gap if it moved with that edge to HSE06's. By this method, the last hole at a charge of +2 is bound hardly more deeply, if at all, than one that traps itself in the perfect crystal, which gains 0.45 eV with its self-interaction avoided. So it may belong or pass to the host, and that charge may not be stable. Only the nearest neighbours are listed, so longer bonds may be left out. HSE06 often makes so wide a gap too narrow, by a few tenths of an eV or, in the widest, by over 2 eV, so levels may lie further from one edge or both than is given, and one just inside the true gap may be missed. The edges' error also passes into the formation energies of charged states, and of those with a shallow or localised carrier.", "The remaining notes are on the crystal's structure and ground state.", "Only estimates put some other structures of this formula higher, so one may still be lower. They rest partly on a stored DFT result in ABINIT's r²SCAN, shifted by a fit to the scale of our DFT code's r²SCAN, and partly on a structure that a learned potential relaxed, and DFT didn't."]}, "run_times": {"this_property": ["Our DFT code, r²SCAN single point (28 atoms, 24 k-points): 9 s on 4 vCPUs (AMD EPYC).", "Our DFT code, HSE06 single point with band energies (28 atoms, 12 k-points, bands at 4 k-points): 93 s on 16 vCPUs (AMD EPYC).", "Our DFT code, r²SCAN single point with band energies (28 atoms, 54 k-points, bands at 4 k-points): 5 s on 16 vCPUs (AMD EPYC).", "Our DFT code, r²SCAN DFPT Γ-point phonons, permittivity and Born charges with their ground state (28 atoms, 24 k-points, further k-points of its own for the field's response): 48 s on 16 vCPUs (AMD EPYC).", "pydefect, finite-size charge corrections, 19 runs: 2 to 8 s each on 4 vCPUs (AMD EPYC), summing to 94 s.", "Its runs, timed or not, include those on the perfect crystal, and any on an element, but not those behind its hull of competing phases."]}}